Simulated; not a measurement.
{"formula": "AgPuBr5", "space_group": "C2/c", "property": "refractive index and optical absorption", "method": {"name": "r²SCAN+rVV10 by independent particles, moved to HSE06's gap, without excitons, local fields, phonons or spin–orbit coupling", "program": "dft", "known_error": "We have no test on magnets, and in our tests on 54 other crystals with direct gaps over 1.2 eV, it missed the refractive index measured below the gap by 3% on average."}, "notes": ["Spin–orbit coupling, which is left out, splits a partly filled f shell, and may change the gap and this spectrum markedly.", "The onsets share the error of HSE06's gap. We have no test on such magnets, and in our tests on four magnetic dioxides of actinides HSE06 missed the measured gap by 0.3 eV on average.", "Coordinates of k are in the reciprocal axes of the conventional cell.", "The remaining notes are on the crystal's structure and ground state.", "A partly filled 5f shell has several states in r²SCAN, and a calculation can end in one that is up to 0.1 eV per atom above the lowest, with another gap and another ranking of the magnetic orders.", "r²SCAN puts the filled 5f levels of plutonium too high and the empty ones too low, so the real gap may be much wider than r²SCAN's, as it was by 1.5 to 2 eV in our tests of three dioxides.", "r²SCAN+rVV10 can choose the wrong magnetic order, or give one to a crystal that really has none."], "caution": "Some of these results are doubtful; see the notes after them.", "values": {"refractive_index_at_long_wavelengths": 2.22, "electronic_permittivity": 4.94, "refractive_index_at_589_nm": 2.23, "refractive_index_at_589_nm_by_polarisation": {"at 7° from c": 2.17, "along b": 2.17, "nearly perpendicular to the bc plane": 2.34}, "birefringence_at_long_wavelengths": 0.166, "birefringence_at_589_nm": 0.17, "abbe_number": null, "onset_of_direct_absorption_at_1_per_μm_eV": 1.3, "onset_above_band_gap_eV": 0.03, "onset_of_direct_absorption_at_10_per_μm_eV": 1.75, "direct_absorption_at_589_nm_per_μm": 6.4, "efficiency_of_an_ideal_solar_cell_0.5_μm_thick_by_direct_absorption_percent": 31.8}, "structure": {"cell": {"a": 10.609, "b": 8.957, "c": 10.717, "beta": 115.86}, "sites": [["Ag", "4e", 0, 0.0902, 0.25], ["Pu", "4c", 0.25, 0.25, 0], ["Br", "4e", 0, 0.7085, 0.25], ["Br", "8f", 0.1051, 0.3258, 0.1445], ["Br", "8f", 0.1857, 0.0465, 0.5057]], "relaxed_in": "r²SCAN+rVV10", "starting_structure": "a calculated one from the Alexandria database"}, "ground_state": {"method": "r²SCAN+rVV10", "program": "dft", "energy_above_hull_meV_per_atom": 62, "magnetic_order": "ferromagnetic", "kind_of_order_is_decided_in_this_method": false}, "notes_on_the_results": {"notes": ["Every transition is moved up by 0.82 eV, which makes the least direct gap 1.30 eV, as in HSE06. The band gap in HSE06 is 1.27 eV, and without phonons nothing is absorbed between the two.", "The transition across r²SCAN+rVV10's least direct gap, at a point near k = (0, 0.76, 0), is forbidden or nearly so: its Kane energy 2|p|²/m is under 0.01 eV. No transition at that point up to 3.0 eV higher has a mean Kane energy of 1 eV.", "Some polarisation reaches 1 per μm at 1.30 eV, and at 1.42 eV all of them do, a spread of 0.12 eV. The first polarisation lies along b and the last nearly perpendicular to the ab plane, 90° apart.", "Up to 8 eV, the mean ε₂, smoothed by 0.1 eV, has 5 peaks, of which the lowest in energy and the most prominent are 2.6 at 1.8 eV, 2.1 at 2.4 eV, 1.9 at 3.8 eV and 3.3 at 7.3 eV.", "Light of 589 nm lies above the direct gap, so the index there is the real part of a complex one, which we haven't tested and which can change fast with the wavelength. The mean index rises by 0.0177 from 656 to 486 nm, for an Abbe number of 69.9, which doesn't count, since the crystal absorbs at or near those wavelengths.", "Sunlight (AM1.5G) offers 36.7 mA/cm² above the band gap of 1.27 eV, of which a film 500 nm thick on a mirror, with no reflection at its front, absorbs 35.5. With only the radiative loss of a perfect absorber with that gap, a film's efficiency would be 31.8%. That is as uncertain as the absorption near the edge.", "The shift exceeds the gap that it corrects, so the strength of the absorption near the edge is uncertain. Where that absorption is strong, the index is uncertain too, even at long wavelengths. In a magnet one shift for all transitions is crude, and those within an ion's own shell, which colour many such crystals, are missing. With Pu, spin–orbit coupling could lower the edge by anything from almost nothing to about 1.2 eV, and no value from this spectrum is corrected for that. If p, d or f levels of Pu form a band edge, spin–orbit coupling mixes them, which can brighten a weak or forbidden transition, though not one that parity forbids, and can shrink the spread between polarisations. r²SCAN+rVV10 misplaces the f levels of Pu, so the transitions from or to them are unreliable.", "The remaining notes are on the crystal's structure and ground state.", "The crystal's relaxation moved far from the starting structure.", "The ground state's moments on plutonium are the spins alone, without the orbital moments that spin–orbit coupling brings. The real moments on plutonium, and their order, may be quite different, or they may vanish.", "The magnetic order is undecided, since the lowest states are too close to rank with confidence.", "The gap depends on the order: in r²SCAN+rVV10 and on the same k-points, another state, with opposed spins and no net moment, has a gap that is 0.07 eV wider."]}, "run_times": {"this_property": ["HSE06 single point with band energies, 2 runs (14 atoms, 18 k-points, bands at 6 k-points, spin-polarised): 12 to 16 min each on 16 vCPUs (Intel Xeon).", "PBEsol+U single point, 2 runs (14 atoms, 9 k-points, spin-polarised): 24 to 60 s each on 4 vCPUs (Intel Xeon).", "PBEsol+U search for the lowest filling of the orbitals (14 atoms, 9 k-points, spin-polarised, light settings): 2.2 min on 4 vCPUs (Intel Xeon).", "r²SCAN+rVV10 single point with independent-particle optics, 2 runs (14 atoms, 128 k-points, spin-polarised): 3.2 min (1 k-point for the optics, 43 empty bands) and 13 min (103 empty bands, k·p interpolation between the k-points) on 16 vCPUs.", "Together these used 12 vCPU-hours."]}}